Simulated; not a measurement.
{"film": "amorphous In–Ga oxide (In:Ga = 1:2)", "defect": "an oxygen vacancy", "method": "Plane-wave PAW DFT in VASP 6.6.1, with the potentials In_d, Ga_d_GW, Zn, O and H, at 450 eV, in a periodic amorphous cell of about 72 metal atoms, made self-consistent at the one k-point (¼, ¼, ¼). Each run begins with a rough one in PBEsol, which in a charged cell gives a BRMIX warning, as it starts from neutral atoms. Every run is a single point at a structure that r²SCAN relaxed in our DFT code, in a cell that a learned potential had quenched. A defect's structure is a minimum from a search about one site. It needn't be the lowest there, nor its charge the stable one. The cell has one defect for about 100 O, and a uniform background cancels any charge. Its O are matched to the perfect film's by the least movement, which also names any vacant site, and a distance from the defect is from the nearest of that site and its H. r²SCAN and LAK are meta-GGAs, and HSE06 is a screened hybrid. A shift is a core electron's binding energy, as XPS sees it, less its element's mean in the perfect cell. An initial-state shift has no hole, and is that of the depth of r²SCAN's 1s level, for the metals too. A shift with the hole comes from the cost in total energy of taking an electron from one atom's O 1s, In 3d, Ga 2p or Zn 2p shell and out of the cell, while the valence electrons relax, without spin, and the atoms and the other core electrons are held. That cost less the 1s level's depth is set against its mean over eight O, or two atoms of that metal, drawn at random from the perfect cell, and the difference is added to the initial-state shift. A defect's cell is aligned with the perfect one on the levels of the half of the atoms that lie furthest from the defect. The atoms described are any hydroxyl's O, the nearest metal to any H on metal and, where electrons are trapped, the nearby metal or pair of metals whose spheres gain most s electrons in r²SCAN. Beside an H, those must also match the metals that hold the electrons in our DFT code. If that leaves no O or no metal, the most changed one is added, which is that within 4 Å whose 1s level the defect moves most, up or down. In, Ga and Zn count as bonded to O within 2.65, 2.35 and 2.5 Å, and to H within 2.45, 2.2 and 2.25, and H to O within 1.3.", "film's_making": "The film is modelled by 8 cubic, periodic and stoichiometric cells of 180 atoms, with no surface and no hydrogen of their own. A learned potential cooled each from a melt, at 10 K/ps from 1,900 to 700 K, at no pressure. r²SCAN relaxed the cells to zero pressure, though a cube keeps a shear stress of about 1 GPa, and aged them: it put a vacancy (neutral, and +2) or a proton at each O, or a hydride beside each metal atom, relaxed, undid that and relaxed again, and kept any form that was over 0.04 eV lower with no O–O or metal–metal bond. A wider search can still find lower ones. A sputtered or ALD film isn't made so, and its structure may differ.", "known_errors": "An initial-state shift can have the wrong sign beside a defect: in our first 450 or so defects, r²SCAN's hole added 0.4 to 1.0 eV at a hydroxyl, and took 0.3 to 1.0 eV from a metal with trapped electrons, 0.2 ± 0.1 from a hydride's metal and 0.1 ± 0.2 from an O beside a vacancy. Beside a charged defect that was alone, with no free carriers, the shifts would be roughly 0.2 eV higher for each positive charge and lower for each negative one, which can be 100% of them, and that isn't added. The few drawn atoms leave the zero of the shifts with a hole unsure by about 0.04 eV, or 8% of a shift of 0.5 eV. In five defects' cells, a cutoff of 600 eV or four k-points moved r²SCAN's shifts by at most 0.01 eV, or 2% of their mean size. Between gases, such shifts were within about 5% of those of PySCF with all electrons, though each metal had only two or three gases. No larger cell was tried, and no second code has repeated a film.", "lab_check": "Against hydroxyls' measured O 1s shifts in eight crystalline hydroxides and oxyhydroxides, r²SCAN's were 14% (0.16 eV) off on average, mostly too small, which passes our bar of 25%. LAK's and HSE06's were 12% off. In amorphous InGaZnO₄, ZnGa₂O₄ and ZnAl₂O₄, seven separations of O 1s from a metal's line, less the same in that metal's own oxide, were 92% (0.23 eV) off in r²SCAN, which misses that bar, though the sources themselves scatter by 0.1 to 0.3 eV. The shifts of metal–metal bonds in GaSe and InSe had the right sign and were 33% too small, but are too few for a test. No shift at a vacancy or a hydride was checked.", "series": "XPS shifts: oxygen vacancies in amorphous In–Ga oxide (In:Ga = 1:2)", "cell": {"name": "cell 4, site 120", "atoms_with_no_defect": "In24 Ga48 O108", "side_Å": 13.1, "film's_density_g/cm³": 5.82}, "charge": "0", "metals_about_the_vacant_site_in_the_perfect_film": "Ga3", "atoms_within_4_Å_of_the_defect_or_described_below,_by_their_numbers_in_this_cell,_xyz_in_Å": "the vacant site: 0.00 0.00 0.00; Ga 37: -0.20 0.66 -1.47; Ga 32: -0.09 1.28 1.12; Ga 48: 1.00 -2.02 0.51; O 165: 2.37 -0.87 -0.18; O 92: -1.11 -0.69 -2.46; Ga 57: 2.64 0.84 -0.78; O 77: -1.73 0.86 2.16; O 151: 0.28 -2.63 -1.20; O 124: 1.46 1.11 -2.26; O 86: 1.24 -1.00 2.45; O 142: 2.07 2.25 0.19; O 162: -0.53 -2.66 1.49; Ga 51: -1.51 -2.27 -1.54; O 168: -1.19 2.86 0.68; O 152: -1.37 1.96 -2.13; O 130: 0.87 1.91 2.59; O 103: -3.42 0.47 -0.19; Ga 39: -2.85 1.90 0.90; O 148: -2.66 -2.55 -0.13; Ga 49: 0.02 -2.16 3.18; Ga 63: -3.18 1.40 -1.83", "atoms": [{"line": "O 1s of atom 162", "is": "the most changed O within 4 Å", "neighbours_(and_how_many_O_each_metal_has)": "Ga at 1.85 Å (4 O), Ga at 1.93 Å (5 O), Ga at 1.93 Å (5 O)", "from_the_defect_Å": 3.09, "in_the_perfect_film": "Ga at 1.84 Å (4 O), Ga at 1.92 Å (5 O), Ga at 1.98 Å (6 O)", "moved_from_there_Å": 0.05, "initial-state_shift_in_r²SCAN_eV": 0.04, "of_which_the_change_from_the_perfect_film_eV": 0.3, "shift_with_the_hole_eV": {"r²SCAN": 0.19, "LAK": 0.19, "HSE06": 0.18}}, {"line": "Ga 2p of atom 32", "is": "a metal with a share of the trapped electrons", "neighbours": "O at 1.87, 1.97 and 1.99 Å; nearest metal Ga at 2.67 Å", "from_the_defect_Å": 1.71, "in_the_perfect_film": "O at 1.82, 1.87, 1.92 and 1.99 Å; nearest metal Ga at 2.87 Å", "moved_from_there_Å": 0.33, "s_electrons_gained_in_r²SCAN": 0.09, "initial-state_shift_in_r²SCAN_eV": 0.25, "of_which_the_change_from_the_perfect_film_eV": 0.05, "shift_with_the_hole_eV": {"r²SCAN": -0.29, "LAK": -0.26, "HSE06": -0.29}}, {"line": "Ga 2p of atom 37", "is": "a metal with a share of the trapped electrons", "neighbours": "O at 1.86, 1.89 and 1.91 Å; nearest metal Ga at 2.67 Å", "from_the_defect_Å": 1.63, "in_the_perfect_film": "O at 1.83, 1.83, 1.85 and 1.88 Å; nearest metal Ga at 3.01 Å", "moved_from_there_Å": 0.35, "s_electrons_gained_in_r²SCAN": 0.08, "initial-state_shift_in_r²SCAN_eV": 0.2, "of_which_the_change_from_the_perfect_film_eV": 0.05, "shift_with_the_hole_eV": {"r²SCAN": -0.33, "LAK": -0.33, "HSE06": -0.33}}], "other_atoms_within_4_Å": {"columns": "the atom (and its neighbours), its distance from the defect in Å, its initial-state shift in r²SCAN, and the change in that from the perfect film, in eV", "rows": ["Ga 48 (5 O, was 6 O) 2.31 0.33 0.26", "O 165 (Ga3, was InGa3) 2.53 -0.17 0.17", "O 92 (Ga3) 2.79 0.27 -0.05", "Ga 57 (4 O) 2.88 -0.39 -0.07", "O 77 (Ga3) 2.90 0.03 -0.07", "O 151 (Ga3) 2.91 0.38 0.18", "O 124 (InGa2) 2.91 0.18 -0.19", "O 86 (Ga3) 2.92 -0.15 -0.03", "O 142 (In2Ga) 3.06 -0.15 -0.14", "Ga 51 (4 O) 3.13 0.08 -0.02", "O 168 (In2Ga2) 3.17 0.15 -0.09", "O 152 (InGa2) 3.20 -0.04 -0.19", "O 130 (InGa2) 3.34 -0.29 0.03", "O 103 (Ga3) 3.46 -0.03 -0.07", "Ga 39 (5 O) 3.54 0.03 -0.07", "O 148 (InGa2) 3.69 -0.25 0.04", "Ga 49 (4 O) 3.84 -0.14 0.12", "Ga 63 (4 O) 3.92 0.08 -0.07"]}, "initial-state_shifts_in_r²SCAN_of_the_cell's_107_O": {"mean_change_from_the_perfect_film_of_the_13_within_4_Å_eV": -0.01, "greatest_eV": {"here": 0.88, "at_the_same_sites_in_the_perfect_film": 0.87}, "number_over_+0.8_eV": {"here": 1, "at_the_same_sites_in_the_perfect_film": 2}}, "mean_seconds_for_one_hole_on_16_vCPUs,_with_the_last_two_starting_from_r²SCAN's_orbitals": {"the start in PBEsol": 227, "r²SCAN": 338, "LAK": 493, "HSE06": 2326}, "run_times": ["r²SCAN ground state, with core levels and field gradients, in VASP, 2 runs (179 to 180 atoms): 700 to 738 s each on 16 vCPUs (AMD EPYC, Intel Xeon).", "single points with a core hole in r²SCAN, then LAK, then HSE06, in VASP, 3 runs (179 atoms): 2,696 to 3,836 s each on 16 vCPUs (AMD EPYC, Intel Xeon).", "LAK ground state, with core levels and field gradients, in VASP (179 atoms): 820 s on 16 vCPUs (Intel Xeon).", "HSE06 ground state, with core levels and field gradients, in VASP (179 atoms): 5,962 s on 16 vCPUs (Intel Xeon)."]}